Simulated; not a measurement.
{"formula": "Ti3CuIn", "space_group": "C2/m", "property": "orbital make-up of the electronic states", "method": {"name": "r²SCAN, with Löwdin's projections of the states", "program": "our DFT code", "known_error": "In our tests on 61 crystals, our DFT code and VASP agreed within 0.05 eV on a centre and 1 point on a share nine times in ten, but another choice of orbitals often changes a share by 10 to 60% of itself, and typically moves a centre by 0.1 eV, or by 0.3 for an early metal's d and 0.7 for a metal's p."}, "notes": ["Our DFT code projects the states on free atoms' orbitals, made orthogonal by Löwdin's method, and our own script averages over energy, so counts and shares are approximate.", "A shell's centre is the mean energy of the middle 80% of its filled states, over all its element's atoms, and its marks are the means around their 10% and 90% points. Its count includes its share of the bonds, so a formally empty shell has one too.", "Energies are from the Fermi level, and states are counted down to −12 eV, or −17 for Ti 3d, In 5s and In 5p. A shell may have gaps between its marks, so its centre is a mean and needn't be a level. Weight in a distant band can pull a mark far out, and the centre too.", "Densities of states are of both spins, and are converged to about 5%, except beside narrow peaks and in dips. Those at the Fermi level are averaged over about 0.1 eV, so beside a steep edge they take in its tail.", "The rest of the states lies in shells that aren't named, such as most elements' outer s, or in no orbital, as between the atoms. Most metals' empty p shells aren't projected on, so their neighbours' counts and shares take in part of that weight.", "These states are calculated without spin–orbit coupling, which would split In 5p.", "The remaining notes are on the crystal's structure and ground state.", "r²SCAN can give a metal moments that are too large, or that the real one lacks, and can choose the wrong order."], "structure": {"cell": {"a": 13.722, "b": 4.279, "c": 5.779, "beta": 88.45}, "sites": [["Ti", "4i", 0.0081, 0, 0.2364], ["Ti", "4i", 0.2012, 0, 0.7968], ["Ti", "4i", 0.3931, 0, -0.0077], ["Cu", "4i", 0.1984, 0, 0.2706], ["In", "4i", 0.3823, 0, 0.4868]], "relaxed_in": "r²SCAN", "starting_structure": "a calculated one from the Alexandria database"}, "values": {"filled_shells": {"Ti 3d": {"electrons_per_atom": 2.9, "centre_eV": -1.31, "lower_mark_eV": -3.5, "upper_mark_eV": -0.3}, "Cu 3d": {"electrons_per_atom": 9.7, "centre_eV": -3.5, "lower_mark_eV": -4.0, "upper_mark_eV": -2.6}, "In 5s": {"electrons_per_atom": 1.2, "centre_eV": -6.17, "lower_mark_eV": -8.1, "upper_mark_eV": -2.6}, "In 5p": {"electrons_per_atom": 2.8, "centre_eV": -2.67, "lower_mark_eV": -5.5, "upper_mark_eV": -0.7}}, "states_at_the_fermi_level_per_eV_per_atom": 0.51, "mean_states_per_eV_per_atom_in_ranges_from_the_fermi_level": {"−1.5 to 0 eV": 1.01, "−0.3 to 0 eV": 0.72, "0 to 0.3 eV": 0.57, "0 to 1.5 eV": 0.87}, "shares_at_the_fermi_level_percent": {"Ti 3d": 79, "In 5p": 7, "Cu 3d": 4, "the rest": 10}, "states_at_the_fermi_level_per_eV_per_atom_of_its_element": {"Ti 3d": 0.68, "Cu 3d": 0.09, "In 5s": 0.011, "In 5p": 0.18}}, "ground_state": {"method": "r²SCAN", "program": "our DFT code", "energy_above_hull_meV_per_atom": 49, "magnetic_order": "antiferromagnetic"}, "notes_on_the_results": {"notes": ["Within 1.5 eV of the Fermi level the density of states, per eV and atom and averaged over about 0.1 eV, is highest (1.34) at +1.05 eV. Within 1.5 eV of the Fermi level it is lowest (0.45) at +0.35 eV."]}, "run_times": {"this_property": ["Our DFT code, r²SCAN single point with density of states (20 atoms, 9×9×9 k-mesh, 16×16×16 k-mesh for the density of states, spin-polarised): 10 min on 16 vCPUs (AMD EPYC)."]}}